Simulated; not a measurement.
{"series": "H in the O vacancy + H on a nearby anion → the vacancy + H₂, in a cell of charge +2, at the vacancy that O65 leaves in a stack of amorphous HfO₂ on amorphous InGa₃Zn₂O₈, and in stacks made from the same glass, by the channel's share of In among In and Ga", "what_changes": "the channel's share of In among In and Ga, and with it the glass's own bonds and built-in field, as it rearranged when its cations were replaced. So a change between members is partly an accident of this small cell, and needn't have the sign of the mean over a film", "about": "These values are gathered from the members' own records, and the series may have further members that aren't given here. A pair of members is compared in the methods that have both. The methods disagree on it if two put it in opposite orders, each by more than any stated margin, and it's otherwise too close to tell if one is within that margin. Signs are counted likewise. A percentage is null where the mean size is within the margin. Agreement between methods doesn't show that they're right.", "quantities": [{"quantity": "the barrier from the start, in eV", "methods_and_checks": ["Plane-wave PAW DFT, with waves that fade out about a cutoff of 510 eV and end at 561, the one k-point (¼, ¼, ¼) and 0.01 eV of Gaussian smearing. A learned potential proposed each route, and r²SCAN and HSE06 each relaxed its ends and its elastic band, unless a member's note says otherwise. The other hybrids are single points on HSE06's path, and the other functionals on r²SCAN's. Each member has its own lowest route, so the partner atoms can differ, as well as what the series changes. A route has a start and an end. Each is this route's own local minimum, with the reactants or the products side by side, and their lowest form can lie well under it. Against 10 measured activation energies of H₂'s reaction with dangling bonds and of the H's loss, with zero-point terms, HSE06 was 0.35 eV off on average (16% of their size). That missed our marks, but beat predicting no change between like cases. The others' mean misses were: HISS 0.36 eV (17%), r²SCAN 0.39 eV (18%). At the Si and Ge of a channel, its barriers counted from H₂ in the gas were on average 0.33 eV too low (21%), and its energies to free an H atom 0.48 eV too high (18%). Some of the measured barriers count from H₂ dissolved in the oxide, which could move that first error by 0.1 eV (6%) either way. Those are all in Si, SiGe, SiC or SiO₂, and no other material's, passivant's or step's energy was checked."], "members": [{"member": "25%: a vacancy of O, with amorphous InGa₃Zn₂O₈", "note": "In HSE06 and r²SCAN the end's H₂ is stretched, so it is bound to the site and not free. In HSE06 and r²SCAN the program warned that the band's barrier is doubtful. In HSE06 the end lies under 0.03 eV below the top, and so is hardly a minimum. In HSE06 the top wasn't confirmed as a saddle point of first order. In r²SCAN the end reacted as it relaxed, so it was relaxed again with Ga17–H261, Ga9–H261 and In25–H261 held apart, at about a learned potential's distance. It is no minimum, and energies that count from it depend on that distance. In r²SCAN no point of the path is higher than its end, which stands for the top.", "HSE06": 1.24, "HISS": 1.33, "r²SCAN": 1.16}, {"member": "50%: a vacancy of O, with amorphous InGaZnO₄", "note": "In HSE06 and r²SCAN the end reacted as it relaxed, so it was relaxed again with Ga17–H261, Ga9–H261 and In25–H261 held apart, at about a learned potential's distance. It is no minimum, and energies that count from it depend on that distance. In HSE06 and r²SCAN the end's H₂ is stretched, so it is bound to the site and not free. In HSE06 and r²SCAN the program warned that the band's barrier is doubtful. In HSE06 and r²SCAN no point of the path is higher than its end, which stands for the top.", "HSE06": 1.62, "HISS": 1.59, "r²SCAN": 1.56}, {"member": "75%: a vacancy of O, with amorphous In₃GaZn₂O₈", "note": "In r²SCAN the program warned that an end may lie above its minimum, which would make the barrier from it too low. In r²SCAN another route's start, with the reactants placed otherwise, lies 0.14 eV under this one's, so the barrier from there is that much higher. The two paths differ in whether In29–O209 changes, so some of the functionals' spread may come from that.", "HSE06": 1.31, "HISS": 1.21, "r²SCAN": 1.33}], "agreement": {"margin": 0.05, "all methods": {"on_each_member's_sign": {"agree": 3, "disagree": 0}, "on_each_pair's_order": {"agree": 2, "disagree": 1}}, "HISS against HSE06": {"on_each_member's_sign": {"agree": 3, "disagree": 0}, "on_each_pair's_order": {"agree": 2, "disagree": 1}, "mean_difference": -0.0133, "mean_absolute_difference_as_percent_of_the_mean_size": 5.3, "mean_absolute_difference_in_changes_between_members_as_percent_of_their_mean_size": 50.0}, "r²SCAN against HSE06": {"on_each_member's_sign": {"agree": 3, "disagree": 0}, "on_each_pair's_order": {"agree": 3, "disagree": 0}, "mean_difference": -0.04, "mean_absolute_difference_as_percent_of_the_mean_size": 3.8, "mean_absolute_difference_in_changes_between_members_as_percent_of_their_mean_size": 26.3}}}, {"quantity": "the reverse barrier, in eV", "methods_and_checks": ["Plane-wave PAW DFT, with waves that fade out about a cutoff of 510 eV and end at 561, the one k-point (¼, ¼, ¼) and 0.01 eV of Gaussian smearing. A learned potential proposed each route, and r²SCAN and HSE06 each relaxed its ends and its elastic band, unless a member's note says otherwise. The other hybrids are single points on HSE06's path, and the other functionals on r²SCAN's. Each member has its own lowest route, so the partner atoms can differ, as well as what the series changes. A route has a start and an end. Each is this route's own local minimum, with the reactants or the products side by side, and their lowest form can lie well under it. Against 10 measured activation energies of H₂'s reaction with dangling bonds and of the H's loss, with zero-point terms, HSE06 was 0.35 eV off on average (16% of their size). That missed our marks, but beat predicting no change between like cases. The others' mean misses were: HISS 0.36 eV (17%), r²SCAN 0.39 eV (18%). At the Si and Ge of a channel, its barriers counted from H₂ in the gas were on average 0.33 eV too low (21%), and its energies to free an H atom 0.48 eV too high (18%). Some of the measured barriers count from H₂ dissolved in the oxide, which could move that first error by 0.1 eV (6%) either way. Those are all in Si, SiGe, SiC or SiO₂, and no other material's, passivant's or step's energy was checked."], "members": [{"member": "25%: a vacancy of O, with amorphous InGa₃Zn₂O₈", "note": "In HSE06 and r²SCAN the end's H₂ is stretched, so it is bound to the site and not free. In HSE06 and r²SCAN the program warned that the band's barrier is doubtful. In HSE06 the end lies under 0.03 eV below the top, and so is hardly a minimum. In HSE06 the top wasn't confirmed as a saddle point of first order. In r²SCAN the end reacted as it relaxed, so it was relaxed again with Ga17–H261, Ga9–H261 and In25–H261 held apart, at about a learned potential's distance. It is no minimum, and energies that count from it depend on that distance. In r²SCAN no point of the path is higher than its end, which stands for the top.", "HSE06": 0.0, "HISS": 0.01, "r²SCAN": 0.0}, {"member": "50%: a vacancy of O, with amorphous InGaZnO₄", "note": "In HSE06 and r²SCAN the end reacted as it relaxed, so it was relaxed again with Ga17–H261, Ga9–H261 and In25–H261 held apart, at about a learned potential's distance. It is no minimum, and energies that count from it depend on that distance. In HSE06 and r²SCAN the end's H₂ is stretched, so it is bound to the site and not free. In HSE06 and r²SCAN the program warned that the band's barrier is doubtful. In HSE06 and r²SCAN no point of the path is higher than its end, which stands for the top.", "HSE06": 0.0, "HISS": 0.0, "r²SCAN": 0.0}, {"member": "75%: a vacancy of O, with amorphous In₃GaZn₂O₈", "note": "In r²SCAN the program warned that an end may lie above its minimum, which would make the barrier from it too low. In r²SCAN another route's start, with the reactants placed otherwise, lies 0.14 eV under this one's, so the barrier from there is that much higher. The two paths differ in whether In29–O209 changes, so some of the functionals' spread may come from that.", "HSE06": 0.78, "HISS": 0.9, "r²SCAN": 0.74}], "agreement": {"margin": 0.05, "all methods": {"on_each_member's_sign": {"agree": 1, "disagree": 0, "too_close_to_tell": 2}, "on_each_pair's_order": {"agree": 2, "disagree": 0, "too_close_to_tell": 1}}, "HISS against HSE06": {"on_each_member's_sign": {"agree": 1, "disagree": 0, "too_close_to_tell": 2}, "on_each_pair's_order": {"agree": 2, "disagree": 0, "too_close_to_tell": 1}, "mean_difference": 0.0433, "mean_absolute_difference_as_percent_of_the_mean_size": 16.7, "mean_absolute_difference_in_changes_between_members_as_percent_of_their_mean_size": 15.4}, "r²SCAN against HSE06": {"on_each_member's_sign": {"agree": 1, "disagree": 0, "too_close_to_tell": 2}, "on_each_pair's_order": {"agree": 2, "disagree": 0, "too_close_to_tell": 1}, "mean_difference": -0.0133, "mean_absolute_difference_as_percent_of_the_mean_size": 5.1, "mean_absolute_difference_in_changes_between_members_as_percent_of_their_mean_size": 5.1}}}, {"quantity": "the reaction energy, in eV", "methods_and_checks": ["Plane-wave PAW DFT, with waves that fade out about a cutoff of 510 eV and end at 561, the one k-point (¼, ¼, ¼) and 0.01 eV of Gaussian smearing. A learned potential proposed each route, and r²SCAN and HSE06 each relaxed its ends and its elastic band, unless a member's note says otherwise. The other hybrids are single points on HSE06's path, and the other functionals on r²SCAN's. Each member has its own lowest route, so the partner atoms can differ, as well as what the series changes. A route has a start and an end. Each is this route's own local minimum, with the reactants or the products side by side, and their lowest form can lie well under it. Against 10 measured activation energies of H₂'s reaction with dangling bonds and of the H's loss, with zero-point terms, HSE06 was 0.35 eV off on average (16% of their size). That missed our marks, but beat predicting no change between like cases. The others' mean misses were: HISS 0.36 eV (17%), r²SCAN 0.39 eV (18%). At the Si and Ge of a channel, its barriers counted from H₂ in the gas were on average 0.33 eV too low (21%), and its energies to free an H atom 0.48 eV too high (18%). Some of the measured barriers count from H₂ dissolved in the oxide, which could move that first error by 0.1 eV (6%) either way. Those are all in Si, SiGe, SiC or SiO₂, and no other material's, passivant's or step's energy was checked."], "members": [{"member": "25%: a vacancy of O, with amorphous InGa₃Zn₂O₈", "note": "In HSE06 and r²SCAN the end's H₂ is stretched, so it is bound to the site and not free. In HSE06 and r²SCAN the program warned that the band's barrier is doubtful. In HSE06 the end lies under 0.03 eV below the top, and so is hardly a minimum. In HSE06 the top wasn't confirmed as a saddle point of first order. In r²SCAN the end reacted as it relaxed, so it was relaxed again with Ga17–H261, Ga9–H261 and In25–H261 held apart, at about a learned potential's distance. It is no minimum, and energies that count from it depend on that distance. In r²SCAN no point of the path is higher than its end, which stands for the top.", "HSE06": 1.24, "HISS": 1.33, "r²SCAN": 1.16}, {"member": "50%: a vacancy of O, with amorphous InGaZnO₄", "note": "In HSE06 and r²SCAN the end reacted as it relaxed, so it was relaxed again with Ga17–H261, Ga9–H261 and In25–H261 held apart, at about a learned potential's distance. It is no minimum, and energies that count from it depend on that distance. In HSE06 and r²SCAN the end's H₂ is stretched, so it is bound to the site and not free. In HSE06 and r²SCAN the program warned that the band's barrier is doubtful. In HSE06 and r²SCAN no point of the path is higher than its end, which stands for the top.", "HSE06": 1.62, "HISS": 1.59, "r²SCAN": 1.56}, {"member": "75%: a vacancy of O, with amorphous In₃GaZn₂O₈", "note": "In r²SCAN the program warned that an end may lie above its minimum, which would make the barrier from it too low. In r²SCAN another route's start, with the reactants placed otherwise, lies 0.14 eV under this one's, so the barrier from there is that much higher. The two paths differ in whether In29–O209 changes, so some of the functionals' spread may come from that.", "HSE06": 0.53, "HISS": 0.31, "r²SCAN": 0.59}], "agreement": {"margin": 0.05, "all methods": {"on_each_member's_sign": {"agree": 3, "disagree": 0}, "on_each_pair's_order": {"agree": 3, "disagree": 0}}, "HISS against HSE06": {"on_each_member's_sign": {"agree": 3, "disagree": 0}, "on_each_pair's_order": {"agree": 3, "disagree": 0}, "mean_difference": -0.0533, "mean_absolute_difference_as_percent_of_the_mean_size": 10.0, "mean_absolute_difference_in_changes_between_members_as_percent_of_their_mean_size": 28.4}, "r²SCAN against HSE06": {"on_each_member's_sign": {"agree": 3, "disagree": 0}, "on_each_pair's_order": {"agree": 3, "disagree": 0}, "mean_difference": -0.0267, "mean_absolute_difference_as_percent_of_the_mean_size": 5.9, "mean_absolute_difference_in_changes_between_members_as_percent_of_their_mean_size": 12.8}}}]}